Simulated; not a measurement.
{"formula": "Cs4PbBr6", "space_group": "R-3c", "property": "relaxed structure and ground state", "method": {"name": "optB86b-vdW", "program": "VASP 6.6.1", "in_general": "The crystal is relaxed with density functional theory in VASP, a plane-wave PAW code, using optB86b-vdW, a nonlocal van der Waals functional, with spin. DFT starts from a learned potential's guess (PET-MAD or PET-OMat) where that lies near the starting structure, and from the starting structure too where the guess goes far. A few collinear magnetic orders are tried wherever a moment survives, and the relaxation keeps the starting symmetry unless such an order lowers it. All this is at 0 K, for perfectly ordered crystals, without zero-point energy, spin–orbit coupling or a Hubbard U. VASP gives the energies, forces and stresses, and our own optimiser moves the atoms and the cell, with the stress corrected for the finite cutoff.", "caveats": ["Spin–orbit coupling, which is left out, may narrow this gap. In our tests on 186 insulators with lead, pooled over methods from PBE and r²SCAN to hybrids and G₀W₀, it took 0.3 eV off the gap in the median, and up to 1.4."]}, "structure": {"cell": {"a": 13.594, "c": 17.222}, "sites": [["Cs", "6a", 0, 0, 0.25], ["Cs", "18e", 0.3786, 0, 0.25], ["Pb", "6b", 0, 0, 0], ["Br", "36f", 0.031, 0.196, 0.3973]], "relaxed_in": "optB86b-vdW", "starting_structure": "a measured one from the Crystallography Open Database", "before_relaxation": {"space_group": "R-3c", "cell": {"a": 13.722, "c": 17.299}, "sites": [["Cs", "6a", 0, 0, 0.25], ["Cs", "18e", 0.3751, 0, 0.25], ["Pb", "6b", 0, 0, 0], ["Br", "36f", 0.029, 0.1926, 0.3985]]}}, "values": {"volume_Å3_per_atom": 41.76, "density_g_per_cm3": 4.4, "formation_energy_eV_per_atom": -1.647, "band_gap_eV": 3.81, "least_direct_gap_eV": 3.81, "magnetic_order": "none"}, "measured": ["Measured at an unlisted temperature: a = 13.722 Å and c = 17.299 Å (Chemistry of Materials, 2017; COD 4002857). The relaxed volume is 2.3% smaller. In the measured cell, the relaxed fractional coordinates put every atom within 0.05 Å of its measured place."], "notes_on_the_results": {"notes": ["Relaxed Cs₄PbBr₆: space group R-3c, 22 atoms in the primitive cell, 41.76 Å³ per atom, 4.40 g/cm³", "Neighbours: Cs1 has 6 Br at 3.55 Å [distorted CsBr₆ trigonal prism]. Cs2 has 8 Br (4 at 3.66, 2 at 3.72 and 2 at 3.77 Å). Pb has 6 Br at 3.05 Å [PbBr₆ octahedron]. Br has 1 Pb at 3.05 Å and 5 Cs at 3.55 to 3.77 Å.", "Formation energy: −1.647 eV per atom, from bcc Cs (space group Im-3m), fcc Pb (space group Fm-3m) and solid Br₂ (space group Cmce).", "Magnetism: no moments survive from a start with parallel spins.", "Band gap (optB86b-vdW): 3.81 eV, direct, at Γ. The valence bands are as high at the zone-boundary point k = (0, 0, 1.5), to within 0.01 eV. Spin–orbit coupling, which is left out, may narrow this gap. In our tests on 186 insulators with lead, pooled over methods from PBE and r²SCAN to hybrids and G₀W₀, it took 0.3 eV off the gap in the median, and up to 1.4. Here k is in the reciprocal axes of the conventional cell."]}, "run_times": {"this_calculation": ["The learned potential PET-MAD, first guess at the structure, which DFT may not use (22 atoms): 13 s on 4 vCPUs (AMD EPYC).", "VASP, optB86b-vdW single point (22 atoms, 2×2×2 k-mesh, spin-polarised, light settings): 1.8 min on 32 vCPUs (AMD EPYC).", "The learned potential PET-OMat, finite-difference Hessian to precondition DFT's relaxation, 2 runs (22 atoms): 12 to 16 s each on 4 vCPUs (AMD EPYC).", "VASP, optB86b-vdW relaxation, 2 runs (22 atoms): 4.9 min (3×3×3 k-mesh, 3 steps) and 4.9 min (2×2×2 k-mesh, 4 steps) on 32 vCPUs (AMD EPYC).", "VASP, optB86b-vdW single point with band energies (22 atoms, 3×3×3 k-mesh, bands at 30 k-points): 7.2 min on 32 vCPUs (AMD EPYC).", "Together these used 10 vCPU-hours."]}}